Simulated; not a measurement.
{"molecule": "As(tBu)Cl2", "what": "The cross section and rate for the ionisation of (tert-butyl)dichloroarsine by electrons, with its polarisability, in the gas", "formula": "C4H9AsCl2", "ligands": {"tBu": "tert-butyl"}, "about": "Each species is calculated as one molecule in vacuum, in its lowest form found. Molecules are chosen to fill series, and some have never been made.", "series": ["The ions of M(tBu)Cl2, in the gas", "The ions of AsCl2X, in the gas", "The ions of As(tBu)X2, in the gas"], "method": {"structure": "The lowest form found of the neutral, a singlet, from starts that the learned potential OrbMol-v2 proposed. It was relaxed in ωB97X-D3(BJ), in PySCF.", "cross_section": "The binary-encounter-Bethe (BEB) model of Kim and Rudd (Phys. Rev. A 50, 3954), a formula with no fitted constant, on the binding and kinetic energies of Hartree–Fock orbitals from PySCF 2.15.1. Those are in def2-TZVP. The level with the largest share (95%) of the orbital that ωB97X-D3(BJ)'s ion lacks is moved to ωB97M-V's vertical ionisation energy, as is any that lies above that, and the others keep Hartree–Fock's energies, which are often too deep. The rates depend strongly on those levels, so they're rougher than the peak. It's the total over all the ions that a collision gives, but leaves out excitation followed by autoionisation. Orbitals of like energies are listed together. Atoms beyond Ne have that basis uncontracted, and SBKJC core potentials, after Huo and Kim (Chem. Phys. Lett. 319, 576). Ionisation from those cores is left out.", "on_G₀W₀'s_levels": "The same sum, on ωB97X-D3(BJ)'s orbitals in that basis, with their binding energies from PySCF's G₀W₀ (density-fitted, by analytic continuation), and with no level moved. Each estimates a band of the photoelectron spectrum, without spin–orbit coupling, though beyond about 20 eV a real band often breaks up into satellites. Levels that DFT puts deeper than 40 eV only keep DFT's energies, and are marked so. A level's make-up is Löwdin's, in the free atoms' orbitals.", "dipole_and_polarisability": "ωB97M-V without its VV10 term, in PySCF, with all electrons in x2c-TZVPPall and diffuse functions. The polarisability is the electronic part alone, from the dipole in small static fields."}, "checks_against_measurements": ["On 13 measured peak cross sections of main-group molecules (etchants, CO2 and halides of Si, Ga, Ge and Sn), BEB on Hartree–Fock's levels is off by a mean of 1.54 Å² (20.6%), and it misses the limits that were set beforehand (20% in values, 50% in their differences, and 85% of those with the right sign). Its mean signed error is -9.8%, and its largest is 3.71 Å². Its differences between related molecules are 38% off, and 10 of the 11 that are clearly not zero have the right sign. On those 13, BEB on G₀W₀'s levels is off by 22.7%, and misses the limits too. On 7 more (alcohols, oxides of nitrogen and C2H2), which are too few to judge, the two are off by 12.5% and 20.6%, or 16.1% and 19.5% with a rough value for SiMe4.", "The rates, and the cross sections away from the peak, aren't checked.", "On 240 measured photoelectron bands up to 20 eV, of 50 small closed-shell molecules with no metal (matched in order), G₀W₀ is off by a mean of 0.24 eV (1.6%) and at most 1.0 eV, which passes the limit of 3% that was set beforehand. On 58 measured first bands of closed shells, many with heavy atoms, G₀W₀ is off by a mean of 0.15 eV (1.3%) and at most 0.5 eV, which passes the limit of 3% that was set beforehand. Radicals' aren't checked.", "On 16 measured polarisabilities (of hydrides, halides, three metallocenes and OsO4), ωB97M-V is off by a mean of 0.31 Å³ (3.6%), which passes the limit of 6% that was set beforehand, as do its trends. It had no case like this one, so this counts as unchecked."], "vertical_ionisation_energy_eV": {"ωB97M-V": 9.31, "PBE0-D3(BJ)": 9.13, "r²SCAN-D4": 9.0, "B2GP-PLYP-D3(BJ)": 9.27, "CCSD(T)": 9.4}, "Hartree–Fock_orbitals_[binding_eV,kinetic_eV,electrons]": [[9.9, 23.4, 2, "moved to the ionisation energy"], [12.0, 25.4, 4], [12.5, 24.6, 2], [13.3, 27.1, 4], [13.4, 33.2, 2], [13.7, 24.7, 2], [14.5, 25.9, 4], [15.3, 25.0, 4], [16.9, 25.8, 4], [17.2, 21.9, 2], [19.7, 29.1, 2], [22.5, 22.0, 2], [25.9, 34.7, 4], [29.2, 14.7, 2], [29.7, 25.4, 2], [30.9, 21.0, 2], [306.0, 435.9, 8]], "BEB_cross_section_Å²": {"10 eV": 0.128, "12 eV": 0.516, "15 eV": 2.32, "20 eV": 6.87, "30 eV": 13.4, "50 eV": 18.8, "70 eV": 19.8, "100 eV": 19.1, "200 eV": 14.9, "500 eV": 8.59, "1000 eV": 5.17}, "its_peak": {"eV": 72, "Å²": 19.8}, "BEB_rate_coefficient_for_Maxwellian_electrons_m³_per_s": {"kT = 2 eV": {"value": 3.9e-16, "with_the_methods'_highest_and_lowest_ionisation_energies": [3.8e-16, 4.5e-16]}, "kT = 3 eV": {"value": 3.4e-15, "with_the_methods'_highest_and_lowest_ionisation_energies": [3.4e-15, 3.7e-15]}, "kT = 5 eV": {"value": 2.4e-14, "with_the_methods'_highest_and_lowest_ionisation_energies": [2.4e-14, 2.5e-14]}, "kT = 10 eV": {"value": 1.3e-13, "with_the_methods'_highest_and_lowest_ionisation_energies": [1.3e-13, 1.4e-13]}}, "on_G₀W₀'s_levels": {"G₀W₀_levels_[binding_eV,kinetic_eV,electrons,make-up]": [[9.5, 24.8, 2, "35% As 4p, 29% Cl 3p"], [11.3, 25.6, 4, "80% Cl 3p"], [11.6, 25.0, 2, "91% Cl 3p"], [12.3, 28.1, 2, "37% C 2p, 37% Cl 3p"], [12.4, 28.4, 2, "41% Cl 3p, 38% C 2p"], [12.4, 33.7, 2, "67% C 2p, 20% H 1s"], [12.8, 24.2, 2, "48% Cl 3p, 21% C 2p"], [13.6, 25.0, 2, "46% Cl 3p, 24% C 2p"], [13.6, 28.9, 2, "56% C 2p, 40% H 1s"], [14.4, 24.5, 4, "46% C 2p, 26% H 1s"], [15.6, 26.2, 4, "66% C 2p, 25% H 1s"], [15.9, 22.3, 2, "51% C 2p, 20% H 1s"], [17.9, 31.9, 2, "32% C 2p, 21% C 2s"], [20.0, 20.4, 2, "31% As 4s, 21% C 2p"], [22.8, 35.5, 4, "48% C 2s, 32% H 1s"], [24.7, 14.9, 2, "89% Cl 3s"], [25.4, 28.5, 2, "42% C 2s, 30% Cl 3s"], [26.3, 18.2, 2, "43% Cl 3s, 22% C 2s"], [280.0, 435.5, 8, "99% C 1s", "DFT's"]], "BEB_cross_section_Å²": {"10 eV": 0.0816, "12 eV": 0.631, "15 eV": 3.2, "20 eV": 8.51, "30 eV": 15.9, "50 eV": 21.5, "70 eV": 22.4, "100 eV": 21.4, "200 eV": 16.5, "500 eV": 9.42, "1000 eV": 5.64}, "its_peak": {"eV": 68, "Å²": 22.4}, "BEB_rate_coefficient_for_Maxwellian_electrons_m³_per_s": {"kT = 2 eV": 4.9e-16, "kT = 3 eV": 4.3e-15, "kT = 5 eV": 3e-14, "kT = 10 eV": 1.6e-13}, "agreement": "Its first level, at 9.52 eV, is 2% above ωB97M-V's vertical ionisation energy. Its peak is 13% above that on Hartree–Fock's levels, and its rate at kT = 3 eV is 26% above theirs."}, "in_ωB97M-V": {"dipole_moment_D": 2.97, "mean_polarisability_Å³": 16.3}, "atoms_in_ωB97X-D3(BJ)_Å": "As 0.000 0.000 0.000; C -2.704 0.215 -0.664; C -1.445 -0.408 -1.282; C -1.547 -1.939 -1.279; C -1.197 0.127 -2.689; H -2.645 1.314 -0.651; H -2.871 -0.134 0.369; H -3.588 -0.071 -1.257; H -0.649 -2.403 -1.716; H -1.684 -2.341 -0.261; H -2.418 -2.253 -1.878; H -2.047 -0.145 -3.338; H -1.103 1.223 -2.692; H -0.282 -0.300 -3.126; Cl 0.165 2.141 -0.347; Cl 1.702 -0.669 -1.177", "run_times": ["ωB97X-D3(BJ) relaxations of a neutral species, with its vibrations, and its single points in four functionals and with spin–orbit coupling, and its ions at that structure, its Hartree–Fock orbitals and its dipole in small fields, in PySCF (16 atoms): 899 s on 8 vCPUs (AMD EPYC).", "ωB97X-D3(BJ) single points of a neutral and its cation, with the neutral's Hartree–Fock orbitals and G0W0 levels, in PySCF (16 atoms): 175 s on 8 vCPUs (AMD EPYC)."]}